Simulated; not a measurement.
{"formula": "BiPtF7", "space_group": "P2_1/c", "property": "Bader charges", "method": {"name": "r²SCAN, with Bader's analysis of the density", "program": "our DFT code", "known_error": "In our tests on over 100 crystals, our DFT code's and VASP's mean charges of an element differed by 0.01 e in the median, and by about 0.3 e at most, in perchlorates, where our DFT code's match a calculation with all the electrons."}, "notes": ["Sites are numbered by element in the order of the structure's list, and are given only where an element's atoms differ by 0.05 e or more.", "A Bader charge is not an oxidation state: in a salt it's usually smaller, and in an alloy it also counts how the atoms share the space.", "Our own script averages the atoms' charges, and gives any maximum of the density on a bond between two like atoms of a non-metal or metalloid to those atoms.", "The values leave out spin–orbit coupling.", "The remaining notes are on the crystal's structure and ground state.", "Without spin–orbit coupling, the gap in r²SCAN of a compound of Pb, Bi or Po can be far wider than the real one, as it is in PbTe and Bi₂Te₃.", "With spin–orbit coupling a gap in r²SCAN is usually too narrow, so it needn't be nearer the real one than the gap without."], "caution": "The crystal's structure or ground state is in some doubt; see the notes after the results.", "values": {"mean_charges_e": {"Bi": 2.38, "Pt": 2.07, "F": -0.64}, "charges_of_unlike_sites_e": {"F1": -0.62, "F2": -0.74, "F3": -0.62, "F4": -0.61, "F5": -0.62, "F6": -0.61, "F7": -0.62}, "mean_basin_volumes_Å3": {"Bi": 15.8, "Pt": 12.3, "F": 14.4}}, "structure": {"cell": {"a": 9.082, "b": 5.483, "c": 12.167, "beta": 118.34}, "sites": [["Bi", "4e", 0.1864, 0.2359, 0.262], ["Pt", "4e", 0.269, 0.7417, 0.0395], ["F", "4e", 0.0247, 0.7482, 0.9482], ["F", "4e", 0.0312, 0.6039, 0.7293], ["F", "4e", 0.2542, 0.5689, 0.1733], ["F", "4e", 0.2755, 0.0415, 0.1258], ["F", "4e", 0.2686, 0.0664, 0.4591], ["F", "4e", 0.2902, 0.5791, 0.4099], ["F", "4e", 0.4899, 0.2241, 0.3661]], "relaxed_in": "r²SCAN", "starting_structure": "a guess, made by putting other elements into another crystal's structure, and relaxing or resizing it with learned potentials"}, "ground_state": {"method": "r²SCAN", "program": "our DFT code", "energy_above_hull_meV_per_atom": 0, "magnetic_order": "none"}, "notes_on_the_results": {"notes": ["The basins leave out 3% of the cell, where the density is under 0.001 electrons per bohr³.", "The remaining notes are on the crystal's structure and ground state.", "The ground state's band edges weren't searched for again with spin–orbit coupling, so its gap with that may be too wide."]}, "run_times": {"this_property": ["Our DFT code, r²SCAN single point with Bader charges (36 atoms, 72 k-points): 20 s on 16 vCPUs (AMD EPYC)."]}}